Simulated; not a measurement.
{"step": "Ru(C2H5)Cp(CO)2* → RuCp(CO)2* + C2H5*", "covered_by": "O*, 15 in the cell, or 8.9 a nm²", "abbreviations": {"Cp": "cyclopentadienyl, C5H5"}, "face": "Ru(10-15)", "about": "Part of a network of reactions for the thermal atomic layer deposition of Ru on itself. The slab was cut from the crystal at rev-vdW-DF2's lattice (a = 2.711, c = 4.276 Å), and is 7.2 Å thick, with its lowest 50% of atoms held. It has narrow (0001) terraces, between steps of both close-packed sorts. In rev-vdW-DF2's tests of this slab with Cl, CO and an adatom, a finer k-mesh than the energies' moved an energy of adsorption by up to 0.01 eV (0.6%), a wider cell (where the site was the same) by 0.01 eV (0.6%), and more held layers by 0.13 eV (7.0%), where the percentages are of those energies' mean size.", "method": "Plane-wave PAW DFT in our DFT code. rev-vdW-DF2 made the structures and vibrations, from starts that learned potentials proposed, and r²SCAN+rVV10, optB88-vdW and RPBE are single points on those structures. optB88-vdW is close kin to rev-vdW-DF2, so their agreement shows little. RPBE has no dispersion, so it binds large fragments too weakly, to the slab and to each other. A star marks what is adsorbed. Energies are electronic, with no zero-point energy unless they say so. PET-MAD ran with D3 dispersion. The slab is Ru100, with its lowest 50 atoms held, in a cell of 1.69 nm² by 25 Å, with a dipole correction. Its k-mesh is 2×2 shifted for structures and 2×2 shifted for energies, which are extrapolated from a Gaussian smearing of 0.2 eV. Each energy had a search for lower electronic states. rev-vdW-DF2's also tested for a magnet, and the other methods have spin only where it found one. In a bond or a structure the slab's atoms are marked (s) and the layer's (l), and z is from the slab's highest atom under the layer alone. Atoms count as bonded within 1.22 times the sum of their covalent radii plus 0.1 Å, and hollows of different stacking aren't told apart. Wavenumbers are with the slab held still, so by the reduced mass the stretch of a bond to one of its atoms is too low, by up to about half where that atom is much the lighter. The layer is held still too, so the stretch of a heavy atom's bond to one of its light atoms can be several times too low. The layer's copies are spectators, and whatever the equation names is added to them. Every structure has that same count, which stay whole on the slab but are arranged anew, and its energy is taken against the layer alone, as its own search arranged it, which needn't be the lowest way. What is added can squeeze the spectators into the rest of a small cell, which can cost more than on a wide face at this coverage. Only a metal atom that is added, bare or in a complex, may bond to spectators, and not if one of its ligands is their like. Any other bond to one counts as another species, and so as another step. Whether such a layer would form, or last at a process's temperature, isn't tested here. Each reactant and product is at its lowest found, in a cell of its own with the whole layer. But Ru(C2H5)Cp(CO)2* was sought by landing the free molecule, so a lower form may lie behind a barrier. A path may pass through such a form, and the values still count from the given one.", "the_layer_alone_in_rev-vdW-DF2": {"copies_by_their_bonds": {"O to 3 Ru": 12, "O to 2 Ru": 3}}, "search": "The learned potential PET-MAD began 18 scans and 40 guesses with the bonds half made, tried tops in 112 further arrangements of the spectators, and refined the lowest. DFT tried 3 of its lowest paths, and a lower one may exist. Moves between sites, of the spectators too, are taken to be faster than the step.", "known_errors": ["Against 15 barriers of small molecules on Ru, Rh, Ir and NiAl, derived from measurements (three are those of functionals that match molecular beams, one of them RPBE), the mean absolute error was 0.41 eV (46% of the mean size) in rev-vdW-DF2, 0.50 (55%) in r²SCAN+rVV10, 0.35 (39%) in optB88-vdW and 0.16 (18%) in RPBE. On average rev-vdW-DF2 put the 7 from the gas 0.56 eV (77%) too low, the 5 splittings on the surface 0.29 eV (31%) too low and the 3 recombinations 0.28 eV (22%) too high. In rev-vdW-DF2, 29 differences between them of over 0.2 eV (0.87 on average) were 58% off, and 86% had the right sign. So rev-vdW-DF2 missed our pass mark (0.2 eV and 25%, with differences under 50% off and 85% right in sign). RPBE met it. Trends between faces are barely tested. No measured case had a halogen, a precursor or a large ligand, or was on Mo or a silicide.", "In all 26 whole reactions that were checked against tabulated enthalpies (of metal halides, carbonyls and RuO₄), all four methods put the way from the gaseous precursor to the film too far uphill, by a mean 1.6 to 1.9 eV a molecule (47% to 57% of the mean size). Their spread doesn't show this error, and how it's shared among the steps is unknown.", "That check is of clean faces. Among spectators only two values were checked, water's binding among O on Ru and CO's barrier to burning among O on Rh (with 0.44 of a layer, against the measured 0.5), and the mean absolute error was 0.18 eV (20% of the mean size) in rev-vdW-DF2, 0.33 (37%) in r²SCAN+rVV10, 0.18 (21%) in optB88-vdW and 0.27 (30%) in RPBE. These are too few for a pass.", "A lower arrangement may exist. A fragment that is no step's reactant has seldom had such a start.", "Of 161 random states and tops on covered faces, a search twice as long from another seed found one lower by over 0.1 eV for 29 (18%), by 1.12 eV at most, and only a higher one for 25. It found one for 1 of the 2 that had none.", "In 14 random cases with no spin in the narrower cells, VASP's r²SCAN+rVV10 gave the saddles' heights over their two ends within 0.008 eV of this program's on average (1.0% of their mean size), and 0.04 eV at worst."], "outcome": "The top is a saddle that was converged on DFT's forces, with a negative curvature along its mode. DFT relaxations from its two sides gave the structures before and after it. Those could stop at 0.05 eV/Å, so either may be a shelf and no true minimum.", "top_above_the_reactants_eV": {"covered": {"rev-vdW-DF2": 1.15, "r²SCAN+rVV10": 0.94, "optB88-vdW": 1.15, "RPBE": 1.25, "range": "0.31 eV, 28% of their mean size (0.21 eV without RPBE)"}}, "top_above_the_free_molecule_eV": {"covered": {"rev-vdW-DF2": -0.8, "r²SCAN+rVV10": -1.19, "optB88-vdW": -0.92, "RPBE": 1.15, "range": "2.34 eV, 231% of their mean size (0.39 eV without RPBE)", "signs": "differ, but only by RPBE's"}, "clean": {"rev-vdW-DF2": -2.42, "r²SCAN+rVV10": -2.91, "optB88-vdW": -2.31, "RPBE": 0.18}}, "rise_of_the_top_from_the_clean_face_eV": {"rev-vdW-DF2": 1.62, "r²SCAN+rVV10": 1.71, "optB88-vdW": 1.39, "RPBE": 0.97, "range": "0.74 eV, 52% of their mean size (0.32 eV without RPBE)", "signs": "agree"}, "entrance": "PET-MAD pressed the molecule through the layer onto the slab and lifted it off in several ways, and DFT relaxed only the highest point of the lowest one or two, with the height of its centre held and springs that keep its bonds from stretching far, which can raise it. A point whose layer then moved by over 0.8 Å is passed over, so the easiest way in may be lower. It lay 3.8 Å from the slab, and at -0.27 eV against the free molecule in rev-vdW-DF2. So no clear barrier over the gas was seen, but the potential may hide one further in.", "rates": {"about": "By transition-state theory, at kT/h over the highest in free energy of the top and the two sides, with no tunnelling, diffusion or count of equivalent paths. Where two fragments meet, a constant is per site, and is to be multiplied by both coverages. The adsorbate's atoms vibrate harmonically on a rigid slab, with imaginary modes and those under 50 cm⁻¹ raised to that, which understates the entropy of what is loosely bound. They leave out the layer's own vibrations and the entropy of its arrangements. The products apart have no energy here, so no rise to them is counted.", "°C": [200, 300, 400], "forward": {"rev-vdW-DF2_zero_point_change_to_the_top_eV": -0.11, "rev-vdW-DF2_prefactor_over_the_top_at_300_°C_per_s": "5.3e+13", "log10_rate_constant_per_s": {"rev-vdW-DF2": [2.5, 4.6, 6.0], "r²SCAN+rVV10": [4.8, 6.4, 7.6], "optB88-vdW": [2.5, 4.6, 6.0], "RPBE": [1.4, 3.6, 5.2], "range": [3.4, 2.8, 2.4], "range_without_RPBE": [2.3, 1.8, 1.6]}}, "from_the_gas": {"about": "Of an ideal gas that is trapped at every collision, and then either leaves or takes this step, on 15 sites a nm². It assumes a free way to where the path begins, which may be a ready hole in the layer, so the real chance may be orders of magnitude lower.", "collisions_per_site_and_s_at_10_Pa": [5100.0, 4600.0, 4300.0], "log10_chance_per_collision_if_the_way_in_is_free": {"rev-vdW-DF2": [0.0, 0.0, 0.0], "r²SCAN+rVV10": [0.0, 0.0, 0.0], "optB88-vdW": [0.0, 0.0, 0.0], "RPBE": [-17.4, -15.2, -13.6], "range": [17.4, 15.2, 13.6], "range_without_RPBE": [0.0, 0.0, 0.0]}}}, "in_rev-vdW-DF2": {"apart": {"Ru(C2H5)Cp(CO)2*": "Ru to 2 Ru; C to 1 Ru (×2); O to 1 Ru"}, "along_the_path": {"before": {"eV_against_the_top_on_the_structures_mesh": -1.06, "parting_Ru1–C2_Å": 2.23, "bonded": "Ru to 2 Ru; C to 1 Ru (×2); O to 1 Ru"}, "top": {"eV_against_the_top_on_the_structures_mesh": 0.0, "parting_Ru1–C2_Å": 3.33, "bonded": "Ru to 2 Ru; C to 1 Ru (×2); O to 1 Ru"}, "after": {"eV_against_the_top_on_the_structures_mesh": -0.29, "parting_Ru1–C2_Å": 4.72, "bonded": "Ru to 3 Ru; C to 1 Ru (×2)"}}, "at_the_top": {"bonds_to_the_slab_Å": {"Ru1–Ru(s)": [2.59, 2.75], "C19–Ru(s)": [2.03], "O20–Ru(s)": [2.33], "C21–Ru(s)": [2.04]}, "own_bonds_Å": {"C2–C5": 1.46, "Ru1–C9": 2.25, "Ru1–C11": 2.25, "C9–C11": 1.43, "Ru1–C13": 2.23, "C11–C13": 1.43, "Ru1–C15": 2.25, "C13–C15": 1.43, "Ru1–C17": 2.25, "C9–C17": 1.43, "C15–C17": 1.43, "Ru1–C19": 1.98, "C19–O20": 1.21, "Ru1–C21": 2.09, "C21–O22": 1.17}, "bader_charge_e": 0.18, "bader_charges_e": {"Ru1": 0.59, "C2": -0.04, "C5": 0.02, "C9": -0.08, "C11": -0.08, "C13": -0.09, "C15": -0.08, "C17": -0.08, "C19": 0.59, "O20": -1.09, "C21": 0.79, "O22": -1.07}, "work_function_eV": {"the_layer_alone": 5.91, "with_it": 4.9}, "moment_of_the_cell_μB": 0.54, "wavenumbers_cm-1": "131i 39 53 62 77 90 92 115 122 130 142 149 150 168 229 248 305 334 336 349 364 402 413 434 479 499 565 571 707 805 809 812 825 842 860 912 919 920 995 997 1044 1051 1086 1107 1176 1245 1312 1338 1342 1381 1404 1406 1406 1439 1594 1823 2835 2969 3034 3058 3130 3141 3145 3153 3168 3174", "to_the_nearest_spectators_Å": ["H12–O(l) 2.32", "H6–O(l) 2.35", "C21–O(l) 2.67"]}}, "notes": ["Ru(C2H5)Cp(CO)2* is bound differently on the clean face (Ru to 4 Ru; C to 1 Ru (×4); O to 1 Ru (×2); C to 3 Ru), so the two faces' values are of unlike states."], "doubts": ["Some of these results are doubtful; see the notes after them."], "notes_on_the_results": {"doubts": ["The top had the program's warning on its electronic state: unconfirmed state."]}, "run_times": ["a search for a fragment's layers with the learned potential PET-MAD (140 atoms): 4,876 s on 16 vCPUs (AMD EPYC).", "anneals by molecular dynamics, and relaxations with a learned potential, and not DFT (115 atoms): 141 s on one shared H100.", "relaxations with a learned potential, and not DFT (115 atoms): 2 s on one shared H100.", "rev-vdW-DF2 relaxation of a slab in our DFT code, 5 runs (115 atoms): 137 to 586 s each on 16 vCPUs (AMD EPYC, Intel Xeon).", "rev-vdW-DF2 single point on a slab in our DFT code, with a search for lower electronic states, 4 runs (115 to 137 atoms): 98 to 1,432 s each on 16 vCPUs (AMD EPYC, Intel Xeon).", "a search for a fragment's poses with the learned potential PET-MAD (122 atoms): 2,779 s on 16 vCPUs (AMD EPYC).", "a search for a step's saddles with the learned potential PET-MAD, 2 runs (122 to 137 atoms): 2,915 to 6,283 s each on 16 vCPUs (AMD EPYC, Intel Xeon).", "a search for a fragment's poses among spectators with the learned potential PET-MAD (137 atoms): 2,905 s on 16 vCPUs (Intel Xeon).", "rev-vdW-DF2 search for a saddle and its ends in our DFT code, with the learned potential PET-MAD choosing the steps (137 atoms): 7,030 s on 16 vCPUs (AMD EPYC).", "r²SCAN+rVV10 single point on a slab in our DFT code, with a search for lower electronic states, 2 runs (115 to 137 atoms): 477 to 7,803 s each on 16 vCPUs (AMD EPYC).", "optB88-vdW single point on a slab in our DFT code, with a search for lower electronic states, 2 runs (115 to 137 atoms): 102 to 496 s each on 16 vCPUs (AMD EPYC).", "RPBE single point on a slab in our DFT code, with a search for lower electronic states, 2 runs (115 to 137 atoms): 58 to 475 s each on 16 vCPUs (AMD EPYC).", "rev-vdW-DF2 force constants of an adsorbate by finite differences in our DFT code, 4 runs (137 atoms): 2,230 to 2,921 s each on 16 vCPUs (AMD EPYC, Intel Xeon)."]}